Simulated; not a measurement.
{"formula": "Mg3SeS2", "space_group": "Immm", "property": "quasiparticle band gap", "method": {"name": "G₀W₀ from r²SCAN, without phonons or spin–orbit coupling, but for the values that name the coupling", "program": "dft", "known_error": "In our tests on 44 semiconductors without heavy atoms, none an oxide, G₀W₀ from r²SCAN missed the measured band gap by 0.15 eV on average, and was more often too wide."}, "notes": ["For the gap with spin–orbit coupling, each band edge is moved as the coupling moves it in r²SCAN.", "Excitons absorb light below this gap: by some tens of meV in a covalent semiconductor, by up to several tenths of an eV in an oxide, and by 1 to 4 eV where molecular ions or separate groups, such as NO₂⁻ or VO₄³⁻, hold them.", "The DFT code gives the quasiparticle levels, and our own scripts extrapolate them in plane waves and k-points and interpolate them onto a denser mesh of k-points.", "Coordinates of k are in the reciprocal axes of the conventional cell."], "structure": {"cell": {"a": 3.74, "b": 5.302, "c": 11.236}, "sites": [["Mg", "2a", 0, 0, 0], ["Mg", "4i", 0, 0, 0.3254], ["Se", "2d", 0.5, 0, 0.5], ["S", "4j", 0.5, 0, 0.1665]], "relaxed_in": "r²SCAN", "starting_structure": "a calculated one from the Alexandria database"}, "values": {"band_gap_eV": 4.22, "gap_type": "direct, or nearly so", "valence_top_at": "zone-boundary point k = (0, 0, 1)", "conduction_bottom_at": "zone-boundary point k = (0, 0, 1)", "least_direct_gap_eV": 4.22, "numerical_error_eV": 0.07, "quasiparticle_weight_at_valence_top": 0.8, "quasiparticle_weight_at_conduction_bottom": 0.82, "gap_between_the_same_states_in_r²SCAN_eV": 2.97, "gap_between_the_same_states_with_bare_exchange_eV": 9.2, "band_gap_with_spin_orbit_eV": 4.17, "gap_type_with_spin_orbit": "indirect, but nearly direct", "valence_top_with_spin_orbit_at": "Γ", "conduction_bottom_with_spin_orbit_at": "zone-boundary point k = (0.5, 0, 0.5)", "least_direct_gap_with_spin_orbit_eV": 4.22}, "ground_state": {"method": "r²SCAN", "program": "dft", "energy_above_hull_meV_per_atom": 15, "band_gap_eV": 2.97, "magnetic_order": "none"}, "notes_on_the_results": {"notes": ["Other k-points, in another valley or along a flat band, lie so near an edge in energy that whether the gap is direct is too close to tell. Taken at face value, the valence band is about as high at Γ as at the zone-boundary point k = (0, 0, 1), and the conduction band is about as high at the zone-boundary point k = (0.5, 0, 0.5) as at the zone-boundary point k = (0, 0, 1).", "On 72 k-points, with the screening and the empty bands cut off at 100 eV, G₀W₀'s gap is an unconverged 3.87 eV. Extrapolating the mesh, from 36 and 72 points, changes that by +0.02 eV. Extrapolating the basis, by runs with harder PAW files and cutoffs of up to 260 eV on a coarser mesh, and by a remainder that is fitted to higher cutoffs in small cells, changes it by +0.33 eV. The numerical error is about ±0.07 eV, mostly from the basis."]}, "run_times": {"this_property": ["G₀W₀@r²SCAN quasiparticle energies with their ground state, 6 runs (6 atoms): from 8 s (12 k-points, 282 bands, 100 eV screening cutoff) to 47 s (12 k-points, 1,090 bands, 260 eV screening cutoff) on 4 vCPUs (AMD EPYC), summing to 2.1 min.", "r²SCAN single point with band energies (6 atoms, 72 k-points, bands at 16 k-points): 7 s on 4 vCPUs (AMD EPYC).", "r²SCAN+SOC single point with band energies (6 atoms, 72 k-points, with a search for the band edges over many further k-points): 7 s on 16 vCPUs (AMD EPYC).", "Together these used 11 vCPU-minutes."]}}